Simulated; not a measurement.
{"formula": "TaPd6In", "space_group": "P4/mmm", "property": "Bader charges", "method": {"name": "r²SCAN, with Bader's analysis of the density", "program": "our DFT code", "known_error": "In our tests on over 100 crystals, our DFT code's and VASP's mean charges of an element differed by 0.01 e in the median, and by about 0.3 e at most, in perchlorates, where our DFT code's match a calculation with all the electrons."}, "notes": ["Sites are numbered by element in the order of the structure's list, and are given only where an element's atoms differ by 0.05 e or more.", "A Bader charge is not an oxidation state: in a salt it's usually smaller, and in an alloy it also counts how the atoms share the space.", "Our own script averages the atoms' charges, and gives any maximum of the density on a bond between two like atoms of a non-metal or metalloid to those atoms.", "Electrons between the atoms, as in an electride, count as an atom's unless the density has a maximum there.", "The values leave out spin–orbit coupling."], "values": {"mean_charges_e": {"Ta": 1.65, "Pd": -0.41, "In": 0.79}, "charges_of_unlike_sites_e": {"Pd1": -0.45, "Pd2": -0.35, "Pd3": -0.41}, "mean_basin_volumes_Å3": {"Ta": 12.8, "Pd": 16.1, "In": 15.0}}, "structure": {"cell": {"a": 3.959, "c": 7.945}, "sites": [["Ta", "1a", 0, 0, 0], ["Pd", "1c", 0.5, 0.5, 0], ["Pd", "1d", 0.5, 0.5, 0.5], ["Pd", "4i", 0, 0.5, 0.238], ["In", "1b", 0, 0, 0.5]], "relaxed_in": "r²SCAN", "starting_structure": "a calculated one from the Alexandria database"}, "ground_state": {"method": "r²SCAN", "program": "our DFT code", "energy_above_hull_meV_per_atom": 0, "magnetic_order": "none"}, "run_times": {"this_property": ["Our DFT code, r²SCAN single point with Bader charges (8 atoms, 810 k-points): 14 s on 4 vCPUs (AMD EPYC)."]}}